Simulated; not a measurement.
{"formula": "Ni2RhPt3", "space_group": "Cmmm", "property": "orbital make-up of the electronic states", "method": {"name": "r²SCAN, with Löwdin's projections of the states", "program": "our DFT code", "known_error": "In our tests on 61 crystals, our DFT code and VASP agreed within 0.05 eV on a centre and 1 point on a share nine times in ten, but another choice of orbitals often changes a share by 10 to 60% of itself, and typically moves a centre by 0.1 eV, or by 0.3 for an early metal's d and 0.7 for a metal's p."}, "notes": ["Our DFT code projects the states on free atoms' orbitals, made orthogonal by Löwdin's method, and our own script averages over energy, so counts and shares are approximate.", "A shell's centre is the mean energy of the middle 80% of its filled states, over all its element's atoms, and its marks are the means around their 10% and 90% points. Its count includes its share of the bonds, so a formally empty shell has one too.", "Energies are from the Fermi level, and states are counted down to −12 eV. A shell may have gaps between its marks, so its centre is a mean and needn't be a level. Weight in a distant band can pull a mark far out, and the centre too.", "Densities of states are of both spins, and are converged to about 5%, except beside narrow peaks and in dips. Those at the Fermi level are averaged over about 0.1 eV, so beside a steep edge they take in its tail.", "The rest of the states lies in shells that aren't named, such as most elements' outer s, or in no orbital, as between the atoms. Most metals' empty p shells aren't projected on, so their neighbours' counts and shares take in part of that weight.", "These states are calculated without spin–orbit coupling, which would split Pt 5d.", "The remaining notes are on the crystal's structure and ground state.", "The magnetic orders were compared without spin–orbit coupling, which is strong on Rh, and can change which is lowest.", "r²SCAN can give a metal moments that are too large, or that the real one lacks, and can choose the wrong order."], "structure": {"cell": {"a": 3.836, "b": 11.504, "c": 7.44}, "sites": [["Ni", "2a", 0, 0, 0], ["Ni", "2d", 0, 0, 0.5], ["Ni", "4i", 0, 0.3323, 0], ["Rh", "4j", 0, 0.3335, 0.5], ["Pt", "4l", 0, 0.5, 0.2408], ["Pt", "8n", 0, 0.1655, 0.2394]], "relaxed_in": "r²SCAN", "starting_structure": "a calculated one from the Alexandria database"}, "values": {"filled_shells": {"Ni 3d": {"electrons_per_atom": 8.7, "centre_eV": -2.07, "lower_mark_eV": -4.4, "upper_mark_eV": -0.5}, "Rh 4d": {"electrons_per_atom": 8.2, "centre_eV": -2.73, "lower_mark_eV": -5.7, "upper_mark_eV": -0.4}, "Pt 5d": {"electrons_per_atom": 8.9, "centre_eV": -3.7, "lower_mark_eV": -6.0, "upper_mark_eV": -1.0}}, "states_at_the_fermi_level_per_eV_per_atom": 1.04, "mean_states_per_eV_per_atom_in_ranges_from_the_fermi_level": {"−1.5 to 0 eV": 1.55, "−0.3 to 0 eV": 1.34, "0 to 0.3 eV": 0.85, "0 to 1.5 eV": 0.68}, "shares_at_the_fermi_level_percent": {"Ni 3d": 43, "Pt 5d": 30, "Rh 4d": 20, "the rest": 8}, "states_at_the_fermi_level_per_eV_per_atom_of_its_element": {"Ni 3d": 1.33, "Rh 4d": 1.23, "Pt 5d": 0.62}}, "ground_state": {"method": "r²SCAN", "program": "our DFT code", "energy_above_hull_meV_per_atom": 17, "magnetic_order": "ferromagnetic"}, "notes_on_the_results": {"notes": ["Within 1.5 eV of the Fermi level the density of states, per eV and atom and averaged over about 0.1 eV, is highest (1.84) at −1.25 eV. Within 1.5 eV of the Fermi level it is lowest (0.27) at the upper end of that range."]}, "run_times": {"this_property": ["Our DFT code, r²SCAN single point with density of states (12 atoms, 500 k-points, 2,916-point k-mesh for the density of states, spin-polarised): 2.0 min on 16 vCPUs (Intel Xeon)."]}}